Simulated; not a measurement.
{"formula": "Pt7InSb2", "space_group": "I4/mmm", "property": "relaxed structure and formation energy", "method": {"name": "r²SCAN", "program": "our DFT code", "known_error": "On compounds other than oxides and halides in our tests, it missed measured formation enthalpies by 0.06 eV per atom and volumes by 1.6% on average. Its competing phases and elements may have used any of our builds. Put on one zero, their energies agreed within 0.13 meV per atom in nine of ten, but about one magnetic run in fifty ended in another state."}, "notes": ["A learned potential took the relaxation's first steps, and DFT finished it. No distortion of lower symmetry was looked for, except any that an order of spins or orbitals brings, so the crystal may be unstable against one.", "The values with spin–orbit coupling rest on a further run, with no atom moved. All the others leave it out. In our tests on six compounds, our DFT code and VASP differed by 0.01 eV per atom on average in the coupling's effect on the formation energy.", "The hull is built from a list of measured and predicted phases of these elements, in the same method. Most of those were relaxed by a learned potential and then loosely by DFT, which in a few left the potential's cell as it was.", "In our tests the cohesive energies of 22 transition metals missed by 0.4 eV per atom on average, and a compound carries its elements' errors in proportion.", "The states at the Fermi level are averaged over about 0.1 eV.", "A label such as Pt1 counts that element's sites, in the structure's order.", "The formation energy is relative to fcc Pt, tetragonal In and rhombohedral Sb.", "Our list of phases has no other structure of this formula, so none was compared."], "values": {"formation_energy_eV_per_atom": -0.379, "energy_above_hull_meV_per_atom": 13, "cohesive_energy_eV_per_atom": 5.1, "band_gap_eV": 0.0, "states_at_fermi_level_per_eV_per_atom": 0.29, "unenhanced_sommerfeld_coefficient_mJ_per_K2_per_mol_of_atoms": 0.67, "density_g_per_cm3": 15.85, "volume_Å3_per_atom": 18.06, "magnetic_order": "none", "formation_energy_with_spin_orbit_eV_per_atom": -0.33, "band_gap_with_spin_orbit_eV": 0.0, "states_at_fermi_level_with_spin_orbit_per_eV_per_atom": 0.32, "dimensions_of_bonding": 3, "is_polar": false, "nearest_neighbours_Å": {"Pt–Sb": 2.68, "Pt–In": 2.82}, "neighbours": {"Pt1": "4 In at 2.82 Å and 8 Pt at 2.86 Å [cuboctahedron]", "Pt2": "4 Sb at 2.72 Å and 4 Pt at 2.82 Å", "Pt3": "2 Sb at 2.68 Å, 6 Pt (4 at 2.82 and 2 at 2.86 Å) and 2 In at 2.86 Å", "In": "12 Pt (4 at 2.82 and 8 at 2.86 Å) [cuboctahedron]", "Sb": "8 Pt (4 at 2.68 and 4 at 2.72 Å) [distorted cube]"}, "shortest_distances_of_other_pairs_Å": {"In–In": 3.99, "Sb–Sb": 3.99}, "lowest_mixture_of_other_formulas": [{"formula": "Pt5InSb", "space_group": "P4/mmm", "share_of_atoms": 0.7, "formation_energy_eV_per_atom": -0.416, "structure_is_by_analogy": true}, {"formula": "Pt5Sb2", "space_group": "Cmcm", "share_of_atoms": 0.175, "formation_energy_eV_per_atom": -0.302, "structure_is_by_analogy": true}, {"formula": "Pt3Sb2", "space_group": "R32", "share_of_atoms": 0.125, "formation_energy_eV_per_atom": -0.387, "structure_is_from": "our own calculations"}], "energy_above_that_mixture_meV_per_atom": 13}, "structure": {"cell": {"a": 3.985, "c": 22.744}, "sites": [["Pt", "2a", 0, 0, 0], ["Pt", "4d", 0, 0.5, 0.25], ["Pt", "8g", 0, 0.5, 0.0901], ["In", "2b", 0, 0, 0.5], ["Sb", "4e", 0, 0, 0.1687]], "relaxed_in": "r²SCAN", "before_relaxation": {"source": "a calculated one from the Alexandria database", "space_group": "I4/mmm", "cell": {"a": 4.023, "c": 22.872}, "sites": [["Pt", "2a", 0, 0, 0], ["Pt", "4d", 0, 0.5, 0.25], ["Pt", "8g", 0, 0.5, 0.0902], ["In", "2b", 0, 0, 0.5], ["Sb", "4e", 0, 0, 0.1687]]}}, "notes_on_the_results": {"notes": ["The relaxed crystal is itself among the listed phases, one from Alexandria.", "No lower state came from starting with parallel spins."]}, "run_times": {"relaxation_and_ground_state": ["The learned potential PET-MAD, first guess at the structure, which DFT may not use (10 atoms): 16 s on 4 vCPUs (AMD EPYC).", "Our DFT code, r²SCAN single point, 5 runs (10 atoms): from 8 s (49 k-points, spin-polarised) to 22 s (675 k-points) on 4 vCPUs (AMD EPYC), summing to 72 s.", "Our DFT code, r²SCAN relaxation (10 atoms, 200 k-points, 5 steps): 16 s on 4 vCPUs (AMD EPYC).", "Our DFT code, r²SCAN single point with band energies (10 atoms, 256 k-points, bands at 119 k-points): 13 s on 16 vCPUs (AMD EPYC).", "Our DFT code, r²SCAN single point with density of states (10 atoms, 144 k-points, 1,152-point k-mesh for the density of states): 25 s on 4 vCPUs (AMD EPYC).", "Our DFT code, r²SCAN+SOC single point with density of states (10 atoms, 144 k-points, 1,152-point k-mesh for the density of states): 28 s on 16 vCPUs (AMD EPYC).", "Together these used 20 vCPU-minutes."]}}